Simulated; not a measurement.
{"formula": "BaYF5", "space_group": "P2_1/m", "property": "band gap", "method": {"name": "HSE06, without phonons or spin–orbit coupling, but for the values that name the coupling", "program": "dft"}, "notes": ["Coordinates of k are in the reciprocal axes of the conventional cell."], "values": {"band_gap_eV": 8.84, "gap_type": "indirect", "valence_top_at": "zone-boundary point k = (0.5, 0, 0)", "conduction_bottom_at": "Γ", "least_direct_gap_eV": 8.87, "least_direct_gap_at": "Γ", "band_gap_with_spin_orbit_eV": 8.83}, "structure": {"cell": {"a": 7.56, "b": 7.556, "c": 7.975, "beta": 91.12}, "sites": [["Ba", "2e", 0.1405, 0.25, 0.0344], ["Ba", "2e", 0.6675, 0.25, 0.763], ["Y", "2e", 0.2126, 0.25, 0.5203], ["Y", "2e", 0.6882, 0.25, 0.2419], ["F", "2e", 0.0225, 0.25, 0.723], ["F", "2e", 0.4842, 0.25, 0.0471], ["F", "2e", 0.5146, 0.25, 0.4604], ["F", "2e", 0.9342, 0.25, 0.3895], ["F", "4f", 0.1784, 0.5843, 0.9559], ["F", "4f", 0.2321, 0.0616, 0.316], ["F", "4f", 0.3405, 0.0462, 0.6903]], "relaxed_in": "r²SCAN", "starting_structure": "a calculated one from the Materials Project"}, "ground_state": {"method": "r²SCAN", "program": "dft", "energy_above_hull_meV_per_atom": 62, "band_gap_eV": 7.47, "magnetic_order": "none"}, "notes_on_the_results": {"notes": ["The gap with spin–orbit coupling is HSE06's, less the 0.01 eV that the coupling takes from the gap in r²SCAN on this structure.", "The remaining notes are on the crystal's structure and ground state.", "The crystal's relaxation began in space group P2_1 with 28 atoms in the primitive cell, and ended within 0.03 Å of the higher symmetry of space group P2_1/m.", "Another structure of this formula, one from the Materials Project in space group C2/c, lies 54 meV per atom below the crystal."], "on_the_method": {"known_error": "In our tests on 19 halides to which it gave over 6 eV, HSE06 was 2 eV narrower than the measured gap on average."}}, "run_times": {"this_property": ["HSE06 single point with band energies (28 atoms, 16 k-points, bands at 5 k-points): 68 s on 16 vCPUs (Intel Xeon).", "r²SCAN+SOC single point with band energies (28 atoms, 3×3×3 k-mesh, with a search for the band edges over many further k-points): 44 s on 16 vCPUs (Intel Xeon).", "Together these used 30 vCPU-minutes.", "Of these, the runs added for a study of the band edges with spin–orbit coupling (methods run: r²SCAN+SOC) used 12 vCPU-minutes.", "A calculation may also rest on runs that weren't added for it."]}}